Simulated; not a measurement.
{"formula": "C24H40N2Si2", "space_group": "P-1", "property": "relaxed structure and formation energy", "method": {"name": "r²SCAN+rVV10", "program": "dft", "known_error": "On molecular and organic crystals with hydrogen in our tests, none with a Hubbard U, it put 14 formation energies 0.1 eV per atom below their measured enthalpies, and made volumes 5% too small, on average. Its competing phases and elements may have used any of our builds. Put on one zero, their energies agreed within 0.13 meV per atom in nine of ten, but about one magnetic run in fifty ended in another state."}, "notes": ["The hull is built from a list of measured and predicted phases of these elements, in the same method. Most of those were relaxed by a learned potential and then loosely by DFT, which in a few left the potential's cell as it was.", "The formation energy leaves out zero-point energy, which matters with so much hydrogen.", "The cohesive energy is relative to free atoms, and not to free molecules.", "An organic compound can lie far above the hull and still keep, since its bonds change only over high barriers.", "The groups are judged by their atoms' distances, and leave out bonds to metals.", "A label such as H1 counts that element's sites, in the structure's order.", "Our list of phases has no other structure of this formula, so none was compared.", "In a crystal of molecules, the gap in r²SCAN+rVV10 was typically 35 to 45% narrower than by G₀W₀ in our tests."], "structure": {"cell": {"a": 6.939, "b": 7.547, "c": 12.827, "alpha": 96.33, "beta": 88.56, "gamma": 114.3}, "sites": [["N", "2i", 0.225, 0.442, 0.4758], ["H", "2i", 0.0275, 0.1586, 0.8751], ["H", "2i", 0.0514, 0.476, 0.8417], ["H", "2i", 0.0603, 0.4792, 0.2694], ["H", "2i", 0.0902, 0.6812, 0.5641], ["H", "2i", 0.0513, 0.3449, 0.1468], ["H", "2i", 0.0978, 1.0054, 0.6358], ["H", "2i", 0.0841, 0.7743, 0.3571], ["H", "2i", 0.1204, 0.0904, 0.1689], ["H", "2i", 0.1874, 0.9855, 0.0517], ["H", "2i", 0.1969, 0.6538, 0.0006], ["H", "2i", 0.3528, 0.8616, 0.3948], ["H", "2i", 0.2937, 0.9422, 0.7545], ["H", "2i", 0.3042, 0.4804, 0.0093], ["H", "2i", 0.3542, 0.9181, 0.8833], ["H", "2i", 0.3748, 0.3026, 0.8101], ["H", "2i", 0.3944, 0.7698, 0.7768], ["H", "2i", 0.456, 0.6072, 0.2955], ["H", "2i", 0.4348, 0.772, 0.5581], ["H", "2i", 0.4478, 0.4484, 0.1822], ["H", "2i", 0.4733, 0.7316, 0.0163], ["Si", "2i", 0.3171, 0.8953, 0.2084], ["C", "2i", 0.049, 0.1127, 0.3943], ["C", "2i", 0.0523, 0.2921, 0.4347], ["C", "2i", 0.0767, 0.4902, 0.1852], ["C", "2i", 0.1322, 0.9582, 0.1314], ["C", "2i", 0.2347, 0.083, 0.3958], ["C", "2i", 0.2395, 0.8945, 0.3516], ["C", "2i", 0.2952, 0.6412, 0.1591], ["C", "2i", 0.319, 0.6273, 0.0398], ["C", "2i", 0.4047, 0.4158, 0.4773], ["C", "2i", 0.4154, 0.2401, 0.4383], ["C", "2i", 0.4064, 0.9172, 0.8022], ["C", "2i", 0.4661, 0.5974, 0.2099]], "relaxed_in": "r²SCAN+rVV10", "before_relaxation": {"source": "a measured one from the Crystallography Open Database", "space_group": "P-1", "cell": {"a": 7.029, "b": 7.676, "c": 13.205, "alpha": 95.66, "beta": 90.49, "gamma": 114.75}, "sites": [["N", "2i", 0.2266, 0.4454, 0.4761], ["H", "2i", 0.011, 0.149, 0.866], ["H", "2i", 0.033, 0.475, 0.859], ["H", "2i", 0.059, 0.482, 0.255], ["H", "2i", 0.075, 0.682, 0.559], ["H", "2i", 0.077, 0.373, 0.157], ["H", "2i", 0.095, 0.987, 0.627], ["H", "2i", 0.098, 0.805, 0.353], ["H", "2i", 0.102, 0.076, 0.164], ["H", "2i", 0.152, 0.97, 0.063], ["H", "2i", 0.248, 0.679, 0.011], ["H", "2i", 0.327, 0.877, 0.388], ["H", "2i", 0.327, 0.907, 0.749], ["H", "2i", 0.335, 0.529, 0.025], ["H", "2i", 0.384, 0.89, 0.86], ["H", "2i", 0.393, 0.266, 0.787], ["H", "2i", 0.421, 0.762, 0.78], ["H", "2i", 0.439, 0.622, 0.304], ["H", "2i", 0.469, 0.773, 0.556], ["H", "2i", 0.471, 0.505, 0.204], ["H", "2i", 0.483, 0.755, 0.044], ["Si", "2i", 0.304, 0.9058, 0.2138], ["C", "2i", 0.0444, 0.1198, 0.3943], ["C", "2i", 0.0521, 0.2955, 0.4347], ["C", "2i", 0.0844, 0.5018, 0.1825], ["C", "2i", 0.112, 0.9525, 0.1349], ["C", "2i", 0.2264, 0.0891, 0.3959], ["C", "2i", 0.2281, 0.9029, 0.3507], ["C", "2i", 0.3017, 0.6639, 0.1672], ["C", "2i", 0.3437, 0.6562, 0.0537], ["C", "2i", 0.4036, 0.4163, 0.4772], ["C", "2i", 0.4089, 0.2432, 0.4393], ["C", "2i", 0.4292, 0.8964, 0.794], ["C", "2i", 0.4697, 0.6302, 0.2263]]}}, "values": {"formation_energy_eV_per_atom": -0.131, "energy_above_hull_meV_per_atom": 132, "cohesive_energy_eV_per_atom": 4.51, "band_gap_eV": 3.56, "gap_is_direct": false, "least_direct_gap_eV": 3.59, "density_g_per_cm3": 1.13, "volume_Å3_per_atom": 8.95, "magnetic_order": "none", "covalent_groups_of_non_metals_per_formula_unit": {"C24H40N2Si2": 1}, "dimensions_of_bonding": 0, "is_polar": false, "nearest_neighbours_Å": {"H–C": 1.08, "N–C": 1.33, "C–C": 1.39, "Si–C": 1.87}, "neighbours": {"N": "2 C at 1.33 and 1.34 Å (117° apart)", "H1, H2, H3, H4, H5, H6, H7, H8, H9, H10, H11, H12, H13, H14, H15, H16, H17, H18, H19 and H20": "1 C at 1.08 to 1.10 Å", "Si": "4 C (1 at 1.87, 1 at 1.88 and 2 at 1.90 Å) [SiC₄ tetrahedron]", "C1 and C10": "1 H at 1.08 to 1.09 Å and 2 C at 1.39 to 1.40 Å (C–C–C 119 to 120°)", "C2": "1 H at 1.09 Å, 1 N at 1.33 Å and 1 C at 1.39 Å (N–C–C 124°)", "C3, C8 and C12": "3 H at 1.09 to 1.10 Å and 1 C at 1.53 Å", "C4 and C11": "3 H at 1.09 Å and 1 Si at 1.87 to 1.88 Å", "C5": "3 C (1 at 1.39, 1 at 1.40 and 1 at 1.49 Å)", "C6": "2 H at 1.09 and 1.10 Å (107° apart), 1 C at 1.49 Å and 1 Si at 1.90 Å (C–C–Si 112°)", "C7": "3 C at 1.53 Å and 1 Si at 1.90 Å", "C9": "1 N at 1.34 Å and 2 C at 1.39 and 1.48 Å"}, "lowest_mixture_of_other_formulas": [{"formula": "CH4", "space_group": "I-43m", "share_of_atoms": 0.735, "formation_energy_eV_per_atom": -0.258, "structure_is_from": "the Materials Project"}, {"formula": "C", "share_of_atoms": 0.199}, {"formula": "Si3N4", "space_group": "P6_3/m", "share_of_atoms": 0.051, "formation_energy_eV_per_atom": -1.343, "structure_is_from": "the Materials Project"}, {"formula": "SiC", "space_group": "P6_3mc", "share_of_atoms": 0.015, "formation_energy_eV_per_atom": -0.324, "structure_is_from": "the Materials Project"}], "energy_above_that_mixture_meV_per_atom": 132}, "measured": ["Measured at 130 K: a = 7.029 Å, b = 7.676 Å, c = 13.205 Å, α = 95.66°, β = 90.49° and γ = 114.75° (Inorganic Chemistry, 2000; COD 4320854). The relaxed volume is 5.4% smaller. In the measured cell, the relaxed fractional coordinates put the farthest atom 0.46 Å from its measured place."], "notes_on_the_results": {"notes": ["DFT reaches this structure both by itself and after a learned potential has taken the relaxation's first steps. No distortion of lower symmetry was looked for, except any that an order of spins or orbitals brings, so the crystal may be unstable against one.", "Its volume ends 5% smaller than in the measured structure from which it began. The calculation leaves out thermal and zero-point expansion.", "The strongest bonds, judged by their lengths, form separate H₄₀Si₂C₂₄N₂ groups, and the shortest contact between those is H–H at 2.20 Å. Between atoms other than H it is C–C at 3.27 Å.", "The formation energy is relative to N₂ molecules, H₂ molecules, diamond Si and graphite.", "No moments survive from a start with parallel spins.", "The band gap is indirect, from the zone-boundary point k = (0, 0.5, −0.5) to Γ. The least direct gap lies at Γ. Here k is in the reciprocal axes of the conventional cell."]}, "run_times": {"relaxation_and_ground_state": ["The learned potential PET-MAD, first guess at the structure, which DFT may not use (68 atoms): 81 s on 4 vCPUs (AMD EPYC).", "r²SCAN+rVV10 single point, 2 runs (68 atoms, 18 k-points, spin-polarised): 12 to 13 s each on 16 vCPUs (AMD EPYC).", "r²SCAN+rVV10 relaxation, 4 runs (68 atoms): from 14 s (18 k-points, 2 steps) to 40 s (18 k-points, 14 steps) on 16 vCPUs (AMD EPYC), summing to 99 s.", "r²SCAN+rVV10 single point with band energies, 2 runs (68 atoms, 18 k-points): 15 s (bands at 53 k-points) and 21 s (bands at 73 k-points) on 16 vCPUs (AMD EPYC).", "Together these used 48 vCPU-minutes."]}}